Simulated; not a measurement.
{"formula": "Zr3AgN", "space_group": "Pm-3m", "property": "Bader charges", "method": {"name": "r²SCAN, with Bader's analysis of the density", "program": "our DFT code", "known_error": "In our tests on over 100 crystals, our DFT code's and VASP's mean charges of an element differed by 0.01 e in the median, and by about 0.3 e at most, in perchlorates, where our DFT code's match a calculation with all the electrons."}, "notes": ["A Bader charge is not an oxidation state: in a salt it's usually smaller, and in an alloy it also counts how the atoms share the space.", "Our own script averages the atoms' charges, and gives any maximum of the density on a bond between two like atoms of a non-metal or metalloid to those atoms.", "Electrons between the atoms, as in an electride, count as an atom's unless the density has a maximum there."], "caution": "The crystal's structure or ground state is in some doubt; see the notes after the results.", "values": {"mean_charges_e": {"Zr": 1.34, "Ag": -1.9, "N": -2.13}, "mean_basin_volumes_Å3": {"Zr": 16.1, "Ag": 28.4, "N": 12.4}}, "structure": {"cell": {"a": 4.466}, "sites": [["Zr", "3c", 0, 0.5, 0.5], ["Ag", "1a", 0, 0, 0], ["N", "1b", 0.5, 0.5, 0.5]], "relaxed_in": "r²SCAN", "starting_structure": "a calculated one from the Alexandria database"}, "ground_state": {"method": "r²SCAN", "program": "our DFT code", "energy_above_hull_meV_per_atom": 55, "magnetic_order": "none"}, "notes_on_the_results": {"notes": ["The remaining notes are on the crystal's structure and ground state.", "The crystal lies 55 meV per atom above another structure of this formula, one from Alexandria in space group Cmcm."]}, "run_times": {"this_property": ["Our DFT code, r²SCAN single point with Bader charges (5 atoms, 11×11×11 k-mesh): 9 s on 4 vCPUs (Intel Xeon)."]}}